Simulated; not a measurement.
{"formula": "Na4Sc3VO8", "space_group": "R-3m", "property": "orbital make-up of the electronic states", "method": {"name": "r²SCAN+U (U = 1 eV on V), with Löwdin's projections of the states", "program": "our DFT code", "known_error": "In our tests on eleven compounds of Cr to Ni, VASP's U, which acts on other orbitals than our DFT code's, gave the d states 1 to 9 points more of the valence edge, in one made the lowest empty state another band's, and moved the d states' centre up by up to 0.4 eV and the anion's p down by up to 0.6 in the five where those were compared, while another choice of orbitals often changes a share by 10 to 60% of itself."}, "notes": ["Our DFT code projects the states on free atoms' orbitals, made orthogonal by Löwdin's method, and our own script averages over energy, so counts and shares are approximate.", "A shell's centre is the mean energy of the middle 80% of its filled states, over all its element's atoms, and its marks are the means around their 10% and 90% points. Its count includes its share of the bonds, so a formally empty shell has one too.", "What a shell has below the lowest energy that is counted, as in the 2s bands of N, O and F, is left out, so its count can be short.", "Energies are from the valence-band top, and states are counted down to −12 eV. A shell may have gaps between its marks, so its centre is a mean and needn't be a level. Weight in a distant band can pull a mark far out, and the centre too.", "The U lowers the filled states of the shell that it acts on and raises the empty ones, so these figures depend on its size.", "The shares of the highest filled and the lowest empty state are means over any states that are degenerate with them. Those within 0.3 eV can differ, since a flatter band nearby can outweigh that state.", "The rest of the states lies in shells that aren't named, such as most elements' outer s, or in no orbital, as between the atoms. Most metals' empty p shells aren't projected on, so their neighbours' counts and shares take in part of that weight.", "The d shell of Sc is wide enough to take in part of the neighbours' states, so its weight in the filled states can be too high.", "The remaining notes are on the crystal's structure and ground state.", "In our tests on oxides, the gap in r²SCAN with a U missed measured ones by 0.5 eV on average, and was about as often too wide as too narrow.", "r²SCAN+U can choose the wrong magnetic order, or give one to a crystal that really has none."], "caution": "The crystal's structure or ground state is in some doubt; see the notes after the results.", "values": {"filled_shells": {"Sc 3d": {"electrons_per_atom": 1.2, "centre_eV": -3.93, "lower_mark_eV": -5.0, "upper_mark_eV": -2.9}, "V 3d": {"electrons_per_atom": 3.1, "centre_eV": -2.13, "lower_mark_eV": -4.8, "upper_mark_eV": -0.1}, "O 2p": {"electrons_per_atom": 5.1, "centre_eV": -3.44, "lower_mark_eV": -4.7, "upper_mark_eV": -2.2}}, "shares_within_0.3_eV_of_the_valence_band_top_percent": {"V 3d": 72, "O 2p": 24, "Sc 3d": 2, "the rest": 2}, "shares_within_0.3_eV_of_the_conduction_band_bottom_percent": {"V 3d": 83, "O 2p": 11, "Sc 3d": 5, "the rest": 2}, "shares_of_the_highest_filled_state_percent": {"V 3d": 70, "O 2p": 27, "Sc 3d": 1, "the rest": 2}, "shares_of_the_lowest_empty_state_percent": {"V 3d": 79, "Sc 3d": 10, "O 2p": 9, "the rest": 2}}, "structure": {"cell": {"a": 6.242, "c": 16.151}, "sites": [["Na", "3a", 0, 0, 0], ["Na", "9e", 0.5, 0, 0], ["Sc", "9d", 0.5, 0, 0.5], ["V", "3b", 0, 0, 0.5], ["O", "6c", 0, 0, 0.2348], ["O", "18h", 0.1634, 0.8366, 0.568]], "relaxed_in": "r²SCAN+U (U = 1 eV on V)", "starting_structure": "a calculated one from the Alexandria database"}, "ground_state": {"method": "r²SCAN+U", "program": "our DFT code", "energy_above_hull_meV_per_atom": 12, "magnetic_order": "antiferromagnetic"}, "notes_on_the_results": {"notes": ["The remaining notes are on the crystal's structure and ground state.", "The electrons with a U may settle in several states, and this is the lowest that a search found in this cell."]}, "run_times": {"this_property": ["Our DFT code, r²SCAN+U single point with density of states (32 atoms, 75 k-points, 726-point k-mesh for the density of states, spin-polarised): 6.5 min on 16 vCPUs (Intel Xeon)."]}}